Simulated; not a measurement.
{"step": "Rh(CH2CHCH2)(CO)2* → Rh(CO)2* + CH2CHCH2*", "covered_by": "Si*, 20 in the cell, or 12.6 a nm²", "face": "MnP-type RhSi(011)", "about": "Part of a network of reactions for the thermal atomic layer deposition of RhSi on itself. The slab was cut from the crystal at rev-vdW-DF2's lattice (a = 5.570, b = 3.107, c = 6.393 Å), and is 7.0 Å thick, with its lowest 50% of atoms held and Si outermost. In rev-vdW-DF2 it had the lowest surface energy of 38 endings of 9 low-index faces that aren't polar, each in its smallest cell, at chemical potentials midway between those of the film's equilibria with its two neighbouring solids. In rev-vdW-DF2's tests of this slab with Cl, CO and an adatom, a finer k-mesh than the energies' moved an energy of adsorption by up to 0.02 eV (1.2%), and more held layers by 0.05 eV (3.8%), where the percentages are of those energies' mean size. The film is taken to be this form of the crystal, though it may grow in another, or be amorphous.", "method": "Plane-wave PAW DFT in our DFT code. rev-vdW-DF2 made the structures and vibrations, from starts that learned potentials proposed, and r²SCAN+rVV10, optB88-vdW and RPBE are single points on those structures. optB88-vdW is close kin to rev-vdW-DF2, so their agreement shows little. RPBE has no dispersion, so it binds large fragments too weakly, to the slab and to each other. A star marks what is adsorbed. Energies are electronic, with no zero-point energy unless they say so. PET-MAD ran with D3 dispersion. The slab is Rh48Si48, with its lowest 48 atoms held, in a cell of 1.58 nm² by 27.5 Å, with a dipole correction. Its k-mesh is 2×2 shifted for structures and 2×2 shifted for energies, which are extrapolated from a Gaussian smearing of 0.2 eV. Each energy had a search for lower electronic states. rev-vdW-DF2's also tested for a magnet, and the other methods have spin only where it found one. In a bond or a structure the slab's atoms are marked (s) and the layer's (l), and z is from the slab's highest atom under the layer alone. Atoms count as bonded within 1.22 times the sum of their covalent radii plus 0.1 Å, and hollows of different stacking aren't told apart. Wavenumbers are with the slab held still, so by the reduced mass the stretch of a bond to one of its atoms is too low, by up to about half where that atom is much the lighter. The layer is held still too, so the stretch of a heavy atom's bond to one of its light atoms can be several times too low. The layer serves as the surface. Its atoms stay near their places in the lowest arrangement found in which all touch the slab, and none of the slab's moves by over about 1.8 Å. Each energy is taken against that layer alone. Whatever the equation names is added to the whole layer. Whether such a layer would form, or last at a process's temperature, isn't tested here. Each reactant and product is at its lowest found, in a cell of its own with the whole layer.", "the_layer_alone_in_rev-vdW-DF2": {"copies_by_their_bonds": {"Si to 2 Rh and 1 Si": 8, "Si to 1 Rh and 1 Si": 7, "Si to 1 Si": 3, "Si to 2 Rh": 1, "Si to 1 Rh and 2 Si": 1}, "contacts_of_bonding_length_between_copies": {"Si–Si": 27}}, "search": "The learned potential PET-MAD began 32 scans, and refined the lowest. DFT tried 2 of its lowest paths, and a lower one may exist. Moves between sites are taken to be faster than the step.", "known_errors": ["Against 15 barriers of small molecules on Ru, Rh, Ir and NiAl, derived from measurements (three are those of functionals that match molecular beams, one of them RPBE), the mean absolute error was 0.41 eV (46% of the mean size) in rev-vdW-DF2, 0.50 (55%) in r²SCAN+rVV10, 0.35 (39%) in optB88-vdW and 0.16 (18%) in RPBE. On average rev-vdW-DF2 put the 7 from the gas 0.56 eV (77%) too low, the 5 splittings on the surface 0.29 eV (31%) too low and the 3 recombinations 0.28 eV (22%) too high. In rev-vdW-DF2, 29 differences between them of over 0.2 eV (0.87 on average) were 58% off, and 86% had the right sign. So rev-vdW-DF2 missed our pass mark (0.2 eV and 25%, with differences under 50% off and 85% right in sign). RPBE met it. Trends between faces are barely tested. No measured case had a halogen, a precursor or a large ligand, or was on Mo or a silicide.", "In all 26 whole reactions that were checked against tabulated enthalpies (of metal halides, carbonyls and RuO₄), all four methods put the way from the gaseous precursor to the film too far uphill, by a mean 1.6 to 1.9 eV a molecule (47% to 57% of the mean size). Their spread doesn't show this error, and how it's shared among the steps is unknown.", "That check is of clean faces. Among spectators only two values were checked, water's binding among O on Ru and CO's barrier to burning among O on Rh (with 0.44 of a layer, against the measured 0.5), and the mean absolute error was 0.18 eV (20% of the mean size) in rev-vdW-DF2, 0.33 (37%) in r²SCAN+rVV10, 0.18 (21%) in optB88-vdW and 0.27 (30%) in RPBE. These are too few for a pass.", "A lower arrangement may exist. A fragment that is no step's reactant has seldom had such a start.", "Of 161 random states and tops on covered faces, a search twice as long from another seed found one lower by over 0.1 eV for 29 (18%), by 1.12 eV at most, and only a higher one for 25. It found one for 1 of the 2 that had none.", "In 14 random cases with no spin in the narrower cells, VASP's r²SCAN+rVV10 gave the saddles' heights over their two ends within 0.008 eV of this program's on average (1.0% of their mean size), and 0.04 eV at worst."], "outcome": "The top is a saddle that was converged on DFT's forces, with a negative curvature along its mode. DFT relaxations from its two sides gave the structures before and after it. Those could stop at 0.05 eV/Å, so either may be a shelf and no true minimum.", "top_above_the_reactants_eV": {"covered": {"rev-vdW-DF2": 0.28, "r²SCAN+rVV10": 0.33, "optB88-vdW": 0.19, "RPBE": 0.02, "range": "0.31 eV, 151% of their mean size (0.14 eV without RPBE)"}, "clean": {"rev-vdW-DF2": 0.15, "r²SCAN+rVV10": 0.16, "optB88-vdW": 0.06, "RPBE": -0.15}}, "top_above_the_free_molecule_eV": {"covered": {"rev-vdW-DF2": -1.63, "r²SCAN+rVV10": -1.82, "optB88-vdW": -1.76, "RPBE": -0.58, "range": "1.24 eV, 86% of their mean size (0.19 eV without RPBE)", "signs": "agree"}, "clean": {"rev-vdW-DF2": -2.68, "r²SCAN+rVV10": -2.99, "optB88-vdW": -2.68, "RPBE": -1.18}}, "rise_of_the_top_from_the_clean_face_eV": {"rev-vdW-DF2": 1.05, "r²SCAN+rVV10": 1.17, "optB88-vdW": 0.91, "RPBE": 0.6, "range": "0.57 eV, 61% of their mean size (0.26 eV without RPBE)", "signs": "agree"}, "rates": {"about": "By transition-state theory, at kT/h over the highest in free energy of the top and the two sides, with no tunnelling, diffusion or count of equivalent paths. Where two fragments meet, a constant is per site, and is to be multiplied by both coverages. The adsorbate's atoms vibrate harmonically on a rigid slab, with imaginary modes and those under 50 cm⁻¹ raised to that, which understates the entropy of what is loosely bound. They leave out the layer's own vibrations and the entropy of its arrangements. The products apart have no energy here, so no rise to them is counted.", "°C": [200, 300, 400], "forward": {"rev-vdW-DF2_zero_point_change_to_the_top_eV": -0.03, "rev-vdW-DF2_prefactor_over_the_top_at_300_°C_per_s": "6.8e+13", "log10_rate_constant_per_s": {"rev-vdW-DF2": [11.0, 11.6, 12.0], "r²SCAN+rVV10": [10.5, 11.1, 11.6], "optB88-vdW": [12.0, 12.4, 12.7], "RPBE": [13.0, 13.1, 13.1], "range": [2.5, 2.0, 1.5], "range_without_RPBE": [1.5, 1.3, 1.1]}}, "from_the_gas": {"about": "Of an ideal gas that is trapped at every collision, and then either leaves or takes this step, on 15 sites a nm².", "collisions_per_site_and_s_at_10_Pa": [5700.0, 5200.0, 4800.0], "log10_chance_per_collision": {"rev-vdW-DF2": [0.0, 0.0, 0.0], "r²SCAN+rVV10": [0.0, 0.0, 0.0], "optB88-vdW": [0.0, 0.0, 0.0], "RPBE": [-0.1, -0.4, -0.9], "range": [0.1, 0.4, 0.9], "range_without_RPBE": [0.0, 0.0, 0.0]}}}, "in_rev-vdW-DF2": {"apart": {"Rh(CH2CHCH2)(CO)2*": "Rh to 2 Si; C to 1 Si"}, "along_the_path": {"before": {"eV_against_the_top_on_the_structures_mesh": -0.28, "parting_Rh1–C7_Å": 2.26, "bonded": "Rh to 2 Si; C to 1 Si"}, "top": {"eV_against_the_top_on_the_structures_mesh": 0.0, "parting_Rh1–C7_Å": 3.33, "bonded": "Rh to 2 Si; C to 1 Si"}, "after": {"eV_against_the_top_on_the_structures_mesh": -0.8, "parting_Rh1–C7_Å": 5.42, "bonded": "Rh to 4 Si; C to 1 Si"}}, "at_the_top": {"bonds_to_the_slab_Å": {"Rh1–Si(l)": [2.35, 2.42], "C2–Si(l)": [1.93]}, "own_bonds_Å": {"C2–C5": 1.5, "C5–C7": 1.34, "Rh1–C10": 1.91, "C10–O11": 1.16, "Rh1–C12": 1.91, "C12–O13": 1.16}, "bader_charge_e": -1.01, "bader_charges_e": {"Rh1": -0.05, "C2": -0.6, "C5": -0.02, "C7": -0.06, "C10": 0.93, "O11": -1.14, "C12": 0.93, "O13": -1.13}, "work_function_eV": {"the_layer_alone": 4.66, "with_it": 4.64}, "wavenumbers_cm-1": "63i 32 35 47 58 60 78 91 103 121 164 192 333 368 390 398 430 438 463 465 669 707 885 911 974 1008 1087 1166 1290 1391 1402 1606 1947 1981 2940 3004 3028 3055 3126", "structure_Å": "Rh1 0.00 0.00 3.17; C2 -3.87 1.15 4.44; H3 -4.41 0.26 4.79; H4 -4.50 2.03 4.67; C5 -2.52 1.25 5.06; H6 -2.19 0.39 5.65; C7 -1.67 2.29 4.93; H8 -0.70 2.29 5.42; H9 -1.93 3.18 4.35; C10 1.77 0.09 3.87; O11 2.83 0.03 4.32; C12 -0.69 -1.50 4.15; O13 -1.07 -2.50 4.57; Si(l) 0.33 1.04 1.09; Si(l) -1.91 -0.12 1.69; Si(l) -3.77 1.11 2.51"}}, "notes": ["Where a top lies below the reactants or the products, the barrier is only the rise to the higher of those."], "doubts": ["Some of these results are doubtful; see the notes after them."], "notes_on_the_results": {"doubts": ["In rev-vdW-DF2 1 of 5 starts of Rh(CH2CHCH2)(CO)2* didn't stay as they were. The lowest of those became Rh(CO)2* + CH2CHCH2*, 0.10 eV above the given state, which may be short-lived."]}, "run_times": ["a search for a fragment's layers with the learned potential PET-MAD (132 atoms): 6,828 s on 16 vCPUs (AMD EPYC).", "anneals by molecular dynamics, and relaxations with a learned potential, and not DFT (116 atoms): 104 s on one shared H100.", "relaxations with a learned potential, and not DFT (116 atoms): 1 s on one shared H100.", "rev-vdW-DF2 relaxation of a slab in our DFT code, 5 runs (116 atoms): 104 to 206 s each on 16 vCPUs (AMD EPYC, Intel Xeon).", "rev-vdW-DF2 single point on a slab in our DFT code, with a search for lower electronic states, 4 runs (116 to 129 atoms): 54 to 609 s each on 16 vCPUs (AMD EPYC, Intel Xeon).", "a search for a fragment's poses with the learned potential PET-MAD (129 atoms): 1,900 s on 16 vCPUs (AMD EPYC).", "a search for a step's saddles with the learned potential PET-MAD (129 atoms): 1,382 s on 16 vCPUs (Intel Xeon).", "rev-vdW-DF2 search for a saddle and its ends in our DFT code, with the learned potential PET-MAD choosing the steps (129 atoms): 2,863 s on 16 vCPUs (Intel Xeon).", "r²SCAN+rVV10 single point on a slab in our DFT code, with a search for lower electronic states, 2 runs (116 to 129 atoms): 153 to 313 s each on 16 vCPUs (AMD EPYC, Intel Xeon).", "optB88-vdW single point on a slab in our DFT code, with a search for lower electronic states, 2 runs (116 to 129 atoms): 109 to 233 s each on 16 vCPUs (Intel Xeon).", "RPBE single point on a slab in our DFT code, with a search for lower electronic states, 2 runs (116 to 129 atoms): 56 to 124 s each on 16 vCPUs (Intel Xeon).", "rev-vdW-DF2 force constants of an adsorbate by finite differences in our DFT code, 3 runs (129 atoms): 782 to 1,933 s each on 16 vCPUs (Intel Xeon)."]}